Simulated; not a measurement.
{"formula": "Sc4ZrAl", "space_group": "Cmmm", "property": "magnetic ground state among collinear orders", "method": {"name": "r²SCAN", "program": "dft", "known_error": "On metals with no moment on V to Ni or in an f shell in our tests, it told rightly whether a magnet has a net moment or is an antiferromagnet in 4 of 7, gave moments to 7 of 18 that have no magnetic order, and made weak magnets' moments several times too large. Its competing phases and elements may have used any of our builds. Put on one zero, their energies agreed within 0.13 meV per atom in nine of ten, but about one magnetic run in fifty ended in another state."}, "notes": ["The moments are spins alone, and a site's is that within a sphere whose radius is about 0.4 of its atom's shortest bond."], "caution": "Some of these results are doubtful; see the notes after them.", "structure": {"cell": {"a": 4.432, "b": 13.926, "c": 4.378}, "sites": [["Sc", "4i", 0, 0.3386, 0], ["Sc", "4j", 0, 0.1549, 0.5], ["Zr", "2a", 0, 0, 0], ["Al", "2c", 0.5, 0, 0.5]], "relaxed_in": "r²SCAN", "starting_structure": "a calculated one from the Alexandria database"}, "values": {"magnetic_order": "antiferromagnetic", "kind_of_order_is_decided_in_this_method": true, "net_moment_μB_per_formula_unit": 0.0, "site_moments_μB": {"Zr": [0.32, -0.32]}, "list_of_orders": [{"order": "the ground state's order (spins opposed in all of the Zr–Zr pairs at 4.39 Å, none at 4.41 Å and all at 7.30 Å)", "energy_meV_per_magnetic_atom": -8.7}, {"order": "spins opposed in all of the Zr–Zr pairs at 4.39 Å, none at 4.41 Å and half at 7.30 Å", "energy_meV_per_magnetic_atom": -7.5}, {"order": "spins opposed in all of the Zr–Zr pairs at 4.39 Å, none at 4.41 Å and none at 7.30 Å", "energy_meV_per_magnetic_atom": -5.8}, {"order": "no moments", "energy_meV_per_magnetic_atom": 0}]}, "ground_state": {"method": "r²SCAN", "program": "dft", "energy_above_hull_meV_per_atom": 67}, "notes_on_the_results": {"notes": ["By their coarse meshes of k-points, the list's energies can be several meV off.", "Spins are opposed in all of the Zr–Zr pairs at 4.38 Å and in none at 4.43 Å. Only some starts reach its moments, and DFT often gives such a metal moments that the real one lacks, so this one's may not be real.", "This is the lowest state found from nine collinear starts. The list's distances and energies, per Zr, are from rougher runs with fewer k-points, on the structure relaxed from parallel spins. With the two compared states relaxed and with the full k-points, this state lies 10.5 meV per Zr below the state without moments."]}}